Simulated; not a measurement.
{"formula": "Rb2Tm2PuS6", "space_group": "C2/m", "property": "band gap", "method": {"name": "HSE06, without phonons or spin–orbit coupling", "program": "our DFT code", "known_error": "We have no test on such magnets, and in our tests on four magnetic dioxides of actinides HSE06 missed the measured gap by 0.3 eV on average."}, "notes": ["Whether the gap is direct is judged in the zone of the magnetic cell, which is twice as large as the crystal's primitive cell and folds its bands.", "Real 4f levels can lie within the gap, and absorb light below it.", "HSE06 with spin–orbit coupling isn't set up here for magnets.", "Spin–orbit coupling, which is left out, splits a partly filled f shell, and may change this gap markedly.", "The remaining notes are on the crystal's structure and ground state.", "Tm is calculated as trivalent, with its 4f electrons held in the core, so their moment and levels are left out. Its PAW file is pslibrary's, regenerated with an added f projector that was set by agreement with VASP.", "Tm's empty 4f level may really lie below the conduction band, and narrow the gap.", "A partly filled 5f shell has several states in r²SCAN, and a calculation can end in one that is up to 0.1 eV per atom above the lowest, with another gap and another ranking of the magnetic orders.", "r²SCAN puts the filled 5f levels of plutonium too high and the empty ones too low, so the real gap may be much wider than r²SCAN's.", "r²SCAN+rVV10 can choose the wrong magnetic order, or give one to a crystal that really has none."], "caution": "The crystal's structure or ground state is in some doubt; see the notes after the results.", "values": {"band_gap_eV": 2.14, "gap_type": "indirect", "least_direct_gap_eV": 2.2, "band_gap_with_spin_orbit_eV": null}, "structure": {"cell": {"a": 6.822, "b": 11.881, "c": 8.082, "beta": 106.67}, "sites": [["Rb", "4g", 0, 0.1679, 0], ["Tm", "4h", 0, 0.3335, 0.5], ["Pu", "2c", 0, 0, 0.5], ["S", "4i", 0.2685, 0, 0.3127], ["S", "8j", 0.2282, 0.167, 0.6869]], "relaxed_in": "r²SCAN+rVV10", "starting_structure": "a calculated one from the Alexandria database"}, "ground_state": {"method": "r²SCAN+rVV10", "program": "our DFT code", "energy_above_hull_meV_per_atom": 18, "band_gap_eV": 0.89, "magnetic_order_without_4f_moments": "antiferromagnetic"}, "notes_on_the_results": {"notes": ["The remaining notes are on the crystal's structure and ground state.", "The ground state's moments on plutonium are the spins alone, without the orbital moments that spin–orbit coupling brings. The real moments on plutonium, and their order, may be quite different, or they may vanish.", "In its magnetic order, a distortion strains the crystal by up to 0.4% and shifts atoms by up to 0.01 Å, which is averaged out in the structure that is given."]}, "run_times": {"this_property": ["Our DFT code, HSE06 single point with band energies, 2 runs (22 atoms, 18 k-points, bands at 6 k-points, spin-polarised): 28 to 44 min each on 32 vCPUs (Intel Xeon).", "Our DFT code, PBEsol+U single point, 2 runs (22 atoms, 6 k-points, spin-polarised): 36 s to 1.7 min each on 4 vCPUs (Intel Xeon).", "Our DFT code, PBEsol+U search for the lowest filling of the orbitals (22 atoms, 6 k-points, spin-polarised, light settings): 2.2 min on 4 vCPUs (Intel Xeon).", "Together these used 39 vCPU-hours."]}}